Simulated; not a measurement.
{"fragment": "CH3C(O)2CHC(CH3)O", "formula": "C5H7O3", "face": "Rh(100)", "about": "Part of a network of reactions for the thermal atomic layer deposition of Rh on itself. The slab was cut from the crystal at rev-vdW-DF2's lattice (a = 3.811 Å), and is 7.6 Å thick, with its lowest 60% of atoms held. In rev-vdW-DF2 its surface energy is 14% above that of the lowest face that was tried, (111). In rev-vdW-DF2's tests of this slab with Cl, CO and an adatom, a finer k-mesh than the energies' moved an energy of adsorption by up to 0.01 eV (0.6%), a wider cell (where the site was the same) by 0.007 eV (0.4%), and more held layers by 0.02 eV (1.1%), where the percentages are of those energies' mean size.", "method": "Plane-wave PAW DFT. rev-vdW-DF2 made the structures and vibrations, from starts that learned potentials proposed, and r²SCAN+rVV10, optB88-vdW and RPBE are single points on those structures. optB88-vdW is close kin to rev-vdW-DF2, so their agreement shows little, and RPBE has no dispersion, so it binds large fragments too weakly. A star marks what is adsorbed. Each fragment is alone in its cell on a clean face, where a film that grows is crowded and rough. Energies are electronic, with no zero-point energy unless they say so. The slab is Rh80, with its lowest 48 atoms held, in a cell of 1.16 nm² by 25 Å, with a dipole correction. Its k-mesh is 2×2 shifted for structures and 3×3 for energies, which are extrapolated from a Gaussian smearing of 0.2 eV. Each energy had a search for lower electronic states. rev-vdW-DF2's also tested for a magnet, and the other methods have spin only where it found one. Free molecules and solids were relaxed in rev-vdW-DF2 too, in cells and meshes of their own, and each method has one cutoff for them and the slab. Atoms count as bonded within 1.22 times the sum of their covalent radii plus 0.1 Å, and hollows of different stacking aren't told apart. Wavenumbers are with the slab held still, so by the reduced mass the stretch of a bond to one of its atoms is too low, by up to about half where that atom is much the lighter.", "search": "The learned potential PET-MAD relaxed 112 starts, which were made by docking it at random sites. It then tried 96 changes to the lowest. Another learned potential relaxed 144 more starts. DFT relaxed 5 of the proposed structures.", "known_errors": ["Against 9 binding energies of H, O and small molecules on Ru, Rh and Ir, derived from measurements, the mean absolute error was 0.33 eV (29% of the mean size) in rev-vdW-DF2, 0.49 (43%) in r²SCAN+rVV10, 0.33 (29%) in optB88-vdW and 0.29 (25%) in RPBE. In rev-vdW-DF2, all of them were too strong. RPBE's error is mostly that of NH₃ and two alkanes, which it binds too weakly or not at all. In rev-vdW-DF2, 7 differences between them of over 0.2 eV (0.61 on average) were 25% off, and 100% had the right sign. So rev-vdW-DF2 missed our pass mark (0.2 eV and 25%, with differences under 50% off and 85% right in sign). Trends between faces are barely tested. No measured case had a halogen, a precursor or a large ligand, or was on Mo or a compound.", "A random 75 early fragments were searched again, about three times as hard and from another seed. In rev-vdW-DF2 that found a state over 0.1 eV lower (3% of a mean formation energy) in 6 of them, by at most 0.8 eV. The larger ones among them had had about 50 to 65 starts on PET-MAD, where later ones have 112."], "first_starts_that_became_something_else_on_PET-MAD": {"acac* + O*": 24, "cyclo[C(CH3)(O)CH(C(CH3)(O))O]*": 5, "CH3C(O)CHOC(CH3)O*": 3, "CH3C(O)2CC(CH3)O* + H*": 2, "others": 1}, "formation_energy_eV": {"reaction": "5 CH4(g) + 3 H2O(g) → CH3C(O)2CHC(CH3)O* + 9.5 H2(g)", "rev-vdW-DF2": 4.54, "r²SCAN+rVV10": 4.76, "optB88-vdW": 4.36, "RPBE": 7.52, "range": "3.16 eV, 60% of their mean size (0.40 eV without RPBE)", "signs": "agree"}, "in_rev-vdW-DF2": {"bonded": "C to 1 Rh (×2); O to 2 Rh (×2); O to 1 Rh", "bonds_to_the_slab_Å": {"C5–Rh(s)": [2.49], "O6–Rh(s)": [2.14, 2.17], "C7–Rh(s)": [2.11], "O14–Rh(s)": [2.05, 2.07], "O15–Rh(s)": [1.98]}, "own_bonds_Å": {"C1–C5": 1.51, "C5–O6": 1.34, "C5–C7": 1.44, "C7–C9": 1.54, "C9–C10": 1.53, "C9–O14": 1.46, "C9–O15": 1.38}, "bader_charge_e": -1.21, "bader_charges_e": {"C1": 0.0, "C5": 0.56, "O6": -1.02, "C7": -0.1, "C9": 0.96, "C10": 0.03, "O14": -0.9, "O15": -0.96}, "work_function_eV": {"clean": 5.37, "with_it": 4.73}, "d_band_centre_of_the_bonded_atoms_when_clean_eV": -1.69, "largest_move_of_a_slab_atom_Å": 0.15, "wavenumbers_cm-1": "74 108 134 147 193 202 213 228 236 288 322 372 401 440 504 534 543 592 648 693 820 864 889 905 967 979 1027 1078 1113 1143 1261 1335 1341 1353 1390 1413 1421 1428 2853 2917 2954 3009 3033 3037 3038", "poses_and_their_eV_above_it_on_the_structures_mesh": [["C to 1 Rh (×2); O to 2 Rh (×2); O to 1 Rh", 0.0], ["C to 1 Rh (×2); O to 2 Rh (×3)", 0.0], ["C to 1 Rh (×2); O to 2 Rh (×2); O to 1 Rh", 0.02], ["C to 1 Rh (×2); O to 1 Rh (×2); O to 2 Rh", 0.13], ["C to 1 Rh; O to 1 Rh; C to 2 Rh; O to 2 Rh (×2)", 0.28]], "structure_Å": "C1 0.00 0.00 2.80; H2 -1.07 0.19 2.96; H3 0.13 -0.98 2.30; H4 0.50 -0.08 3.78; C5 0.67 1.13 2.05; O6 1.93 0.90 1.68; C7 0.13 2.46 2.12; H8 -0.82 2.52 2.66; C9 0.94 3.74 2.35; C10 1.35 3.88 3.82; H11 1.99 3.04 4.11; H12 1.91 4.82 3.94; H13 0.45 3.91 4.46; O14 2.19 3.73 1.60; O15 0.16 4.83 1.99; Rh(s) -0.37 2.25 0.08; Rh(s) 2.39 -0.48 0.07; Rh(s) 2.45 2.29 0.13; Rh(s) 2.41 5.06 0.05; Rh(s) -0.34 4.99 0.08"}, "run_times": ["a search for a fragment's poses with the learned potential PET-MAD (95 atoms): 968 s on 16 vCPUs (Intel Xeon).", "relaxations with a learned potential, and not DFT (95 atoms): 45 s on one shared H100.", "rev-vdW-DF2 relaxation of a slab, 6 runs (80 to 95 atoms): 67 to 274 s each on 16 vCPUs (AMD EPYC, Intel Xeon).", "rev-vdW-DF2 single point on a slab, with a search for lower electronic states, 4 runs (80 to 95 atoms): 36 to 587 s each on 16 vCPUs (AMD EPYC).", "r²SCAN+rVV10 single point on a slab, with a search for lower electronic states, 2 runs (80 to 95 atoms): 157 to 215 s each on 16 vCPUs (AMD EPYC).", "optB88-vdW single point on a slab, with a search for lower electronic states, 2 runs (80 to 95 atoms): 67 to 129 s each on 16 vCPUs (AMD EPYC, Intel Xeon).", "RPBE single point on a slab, with a search for lower electronic states, 2 runs (80 to 95 atoms): 150 to 153 s each on 16 vCPUs (Intel Xeon).", "rev-vdW-DF2 force constants of an adsorbate by finite differences in the DFT code, 3 runs (95 atoms): 670 to 1,307 s each on 16 vCPUs (AMD EPYC, Intel Xeon)."]}